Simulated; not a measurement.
{"material": "Lu on In₂AsP(001)", "family": "semiconductors under one contact", "design": {"semiconductor": "In2AsP", "face": "(001)", "contact": "Lu"}, "name": "Lu on In₂AsP(001)", "semiconductor": "In2AsP", "semiconductor_face": "(001)", "contact": "Lu", "contact_structure": "hcp", "contact_space_group": "P6_3/mmc", "spin": "none, so any magnetic order is left out", "terminating_element": null, "segregated_element": null, "method": "Periodic cells of alternating semiconductor and contact, each with two interfaces and its own orientation of the contact, which takes the strain. The learned potential PET-MAD chose each cell's endings and arrangement. Our DFT code then relaxed all but the semiconductor's middle in r²SCAN (PAW, 480 eV). A barrier joins r²SCAN's Fermi level to the bulk's HSE06 band edges through the electrostatic potential in that middle, with spin–orbit coupling in the valence edge. It and the interface energy are means of the cell's two interfaces. The interface energy is against the bulk semiconductor and the strained contact, whose strain energy is the learned potential's, at the chemical potentials given, which are in the middle of any range that is left free, and against the pure element for any added atoms. That with no reservoir has each cell at the potentials that favour it least, of those that the two crystals allow with the difference between the two mixed elements held as given. A relaxation has settled once its forces are under 0.12 eV/Å and the next step promises under 0.03 eV, or once they are under 0.35 eV/Å and two steps have gained under 0.03 eV.", "check_against_measurements": {"summary": "The calculated electron barriers were compared with 84 published values, for cleanly laid metals and a few silicides on 16 semiconductors, and their difference between two semiconductors under one contact was 0.42 eV off (root mean square), or 0.38 eV without two partly finished cases. Diamond, SiC, GaN and ZnO were then set aside, as their barriers had been 0.6 to 1.2 eV off in separate checks of changing the contact, and on the other eleven it was 0.30 eV off, against 0.58 eV for predicting none, with barriers that were 0.16 eV too low on average, and nearly 0.4 eV on ZnS, ZnTe and CdTe. The difference between two contacts on one III–V crystal was worse than predicting none, and so was that between two nitrides or other such compounds on Si or Ge. On Ge, counting a later comparison, six of the seven contacts that were calculated under 0.35 eV measure 0.49 to 0.60. The ordered alloys, InAs, GaSb, AlSb, AlP, BP, BAs, BeTe, CdSe, the polar faces of CdS, compound contacts on any of these but Si and Ge, hole barriers, interface energies and the effect of changing the face are unchecked.", "properties": {"electron barrier": {"bar": "missed, with an error in a change of 0.42 eV, against a bar of 0.40 and 1.50 for predicting no change, once two partly finished cases are counted", "least_change_taken_as_resolved": "0.45 eV"}}, "failed": {"a barrier's change between two contacts on one III–V crystal": "an error in a change of 0.22 eV, against a bar of 0.40 and 0.17 for predicting no change", "a barrier's change between two nitrides or other such compounds on Si or Ge": "an error in a change of 0.36 eV, against a bar of 0.40 and 0.26 for predicting no change"}}, "known_limit": "Where our DFT code holds a lanthanide's 4f shell in the core, it uses pslibrary's PAW files with an added f projector. That projector was set by agreement with VASP, so a repeat in VASP isn't wholly independent.", "notes": ["arsenic's chemical potential is against its layers as r²SCAN relaxed them, which lie much further apart than in grey arsenic", "the 4f electrons of Lu are held in the core, as for a trivalent atom", "every interface is clean and at 0 K; the search lets the outer 3 to 4 Å of each crystal mix, which for a reactive metal can take up most or all of the contact, as that may be only 11 Å thick", "the search is short and can miss the lowest arrangement, and the barriers have no image lowering or band bending", "the k-mesh is shifted to leave out the zone's centre, so states at a band's very edge aren't sampled; a negative barrier means that the Fermi level lies in the band, and its size is rough", "VASP supplied the band edges' small steps from the k-mesh to the true extrema, and the spin–orbit shift", "the two mixed elements' chemical potentials differ as the energies of formation of InAs and InP do, or as nearly as the contact allows", "In₂AsP is an ordered crystal, which stands for the alloy with equal parts"], "caution": "Some of these results are doubtful; see the notes after them.", "electron_barrier_eV": -0.27, "hole_barrier_eV": 1.02, "hse06_band_gap_eV": 0.75, "interface_energy_J_per_m2": -2.71, "interface_energy_with_no_reservoir_J_per_m2": -2.39, "values_are": "means over the cells", "cells_without_a_result": 0, "barrier_standard_error_eV": 0.1, "barrier_standard_error_is": "from the 0.14 eV by which such a contact's cells usually scatter", "chemical_potentials_against_the_elements_eV": {"In": -0.37, "As": -0.39, "P": -0.37, "Lu": 0.0}, "cells": [{"contact_face": "(0001)", "contact_strains_percent": [-1.4, -5.1], "area_angstrom2": 90.2, "formula": "As26In45Lu55P27", "electron_barrier_eV": -0.31, "hole_barrier_eV": 1.06, "interface_energy_J_per_m2": -2.67, "k_mesh": [4, 2, 1], "largest_force_eV_per_angstrom": 0.081, "relaxation_settled": true, "thickest_mixed_layer_angstrom": 5.3, "contact_atoms": 55, "contact_atoms_over_3.6_angstrom_from_the_semiconductors": 18, "structure_from_the_learned_potential": {"lattice_angstrom": [[4.247, 4.248, 0.0], [-12.742, 8.496, 0.0], [-3.772, 4.618, 44.747]], "species": ["Lu", "Lu", "Lu", "Lu", "Lu", "Lu", "Lu", "Lu", "Lu", "P", "P", "P", "P", "P", "Lu", "Lu", "Lu", "Lu", "Lu", "Lu", "Lu", "P", "P", "In", "In", "In", "In", "Lu", "In", "Lu", "As", "As", "As", "As", "As", "In", "In", "In", "In", "In", "P", "P", "P", "P", "P", "In", "In", "In", "In", "In", "As", "As", "As", "As", "As", "In", "In", "In", "In", "In", "P", "P", "P", "P", "P", "In", "In", "In", "In", "In", "As", "As", "As", "As", "As", "In", "In", "In", "In", "In", "P", "P", "P", "P", "P", "In", "In", "In", "In", "In", "As", "As", "As", "As", "As", "In", "In", "In", "In", "In", "P", "P", "P", "P", "P", "In", "In", "In", "In", "In", "Lu", "Lu", "As", "Lu", "Lu", "Lu", "Lu", "Lu", "Lu", "Lu", "Lu", "As", "As", "As", "As", "As", "Lu", "Lu", "Lu", "Lu", "Lu", "Lu", "Lu", "Lu", "Lu", "Lu", "Lu", "Lu", "Lu", "Lu", "Lu", "Lu", "Lu", "Lu", "Lu", "Lu", "Lu", "Lu", "Lu", "Lu", "Lu", "Lu", "Lu"], "cartesian_positions_angstrom": [[2.549, 5.336, -18.617], [-6.23, 5.585, -18.368], [1.764, 1.983, -18.41], [-5.334, 9.009, -18.337], [-3.904, 3.385, -18.189], [-2.906, 6.672, -18.085], [-7.842, 11.591, -18.017], [-8.556, 8.034, -17.969], [-0.536, 4.261, -17.986], [-0.113, 1.358, -16.496], [-5.886, 10.815, -16.405], [-6.285, 7.345, -16.352], [-9.263, 10.09, -16.295], [-2.51, 4.688, -16.172], [2.196, 3.846, -15.571], [-7.956, 5.41, -15.312], [-0.884, 6.693, -15.159], [-4.479, 5.945, -14.998], [-10.91, 8.694, -14.779], [-7.302, 9.229, -14.733], [-1.228, 2.979, -14.579], [-8.802, 7.231, -13.444], [1.184, 2.539, -13.467], [0.905, 5.338, -12.938], [-3.394, 7.572, -12.812], [-8.926, 11.738, -12.777], [-3.982, 4.268, -12.38], [-6.544, 6.448, -12.218], [-8.543, 9.11, -11.628], [0.013, 2.003, -11.22], [2.161, 4.292, -10.65], [-1.854, 4.146, -10.714], [-6.199, 4.195, -10.636], [-6.145, 8.533, -10.54], [-10.833, 8.561, -10.492], [-6.364, 10.674, -8.946], [-2.099, 6.264, -9.034], [-6.378, 6.398, -8.921], [2.174, 2.143, -8.871], [-2.205, 2.19, -8.928], [-8.495, 6.372, -7.501], [0.0, 6.372, -7.501], [-4.247, 6.372, -7.501], [-8.495, 10.62, -7.501], [0.0, 2.124, -7.501], [-8.495, 8.496, -6.048], [-4.247, 4.248, -6.048], [-4.247, 8.496, -6.048], [0.0, 0.0, -6.048], [0.0, 4.248, -6.048], [-10.618, 8.496, -4.501], [-6.371, 4.248, -4.501], [-6.371, 8.496, -4.501], [2.124, 4.248, -4.501], [-2.124, 4.248, -4.501], [-6.371, 10.62, -2.952], [-2.124, 6.372, -2.952], [-6.371, 6.372, -2.952], [2.124, 2.124, -2.952], [-2.124, 2.124, -2.952], [-8.495, 6.372, -1.5], [0.0, 6.372, -1.5], [-4.247, 6.372, -1.5], [-8.495, 10.62, -1.5], [0.0, 2.124, -1.5], [-8.495, 8.496, -0.047], [-4.247, 4.248, -0.047], [-4.247, 8.496, -0.047], [0.0, 0.0, -0.047], [0.0, 4.248, -0.047], [-10.618, 8.496, 1.5], [-6.371, 4.248, 1.5], [-6.371, 8.496, 1.5], [2.124, 4.248, 1.5], [-2.124, 4.248, 1.5], [-6.371, 10.62, 3.048], [-2.124, 6.372, 3.048], [-6.371, 6.372, 3.048], [2.124, 2.124, 3.048], [-2.124, 2.124, 3.048], [-8.495, 6.372, 4.501], [0.0, 6.372, 4.501], [-4.247, 6.372, 4.501], [-8.495, 10.62, 4.501], [0.0, 2.124, 4.501], [-8.495, 8.496, 5.954], [-4.247, 4.248, 5.954], [-4.247, 8.496, 5.954], [0.0, 0.0, 5.954], [0.0, 4.248, 5.954], [-10.618, 8.496, 7.501], [-6.371, 4.248, 7.501], [-6.371, 8.496, 7.501], [2.124, 4.248, 7.501], [-2.124, 4.248, 7.501], [-6.318, 10.622, 9.078], [-2.211, 6.414, 8.99], [-6.337, 6.365, 9.069], [2.184, 2.119, 9.085], [-2.197, 2.088, 9.002], [-0.072, 6.69, 10.426], [-0.041, 1.813, 10.483], [-4.202, 6.359, 10.641], [-8.414, 6.253, 10.653], [-8.395, 10.672, 10.706], [-0.499, 4.253, 10.899], [-8.011, 8.41, 12.132], [-3.235, 8.338, 12.19], [-3.2, 4.407, 12.257], [-11.633, 8.467, 12.339], [-5.55, 6.41, 12.986], [-5.594, 10.281, 12.983], [1.201, 4.385, 13.0], [-9.773, 10.823, 13.094], [-0.853, 6.362, 13.118], [-1.052, 2.154, 13.152], [-7.7, 8.407, 15.188], [-3.41, 8.474, 15.196], [-11.812, 8.428, 15.334], [-3.331, 4.353, 15.326], [0.988, 4.254, 15.624], [-5.423, 10.621, 15.763], [-5.512, 6.371, 15.804], [-9.755, 10.5, 15.89], [-1.214, 6.39, 15.889], [-1.153, 2.233, 15.985], [-9.67, 8.375, 18.075], [-7.334, 6.09, 18.075], [-3.832, 6.826, 18.145], [-6.233, 9.246, 18.139], [-1.491, 4.542, 18.195], [0.807, 2.162, 18.234], [-5.006, 3.764, 18.215], [-8.765, 11.669, 18.342], [1.688, 5.676, 18.427], [-10.057, 10.281, 20.999], [-6.716, 11.22, 20.932], [0.348, 4.148, 21.028], [-0.625, 0.893, 21.063], [-1.969, 6.516, 20.952], [-2.981, 3.302, 21.003], [-4.366, 8.881, 20.868], [-5.378, 5.661, 20.919], [-7.716, 7.98, 20.897], [-8.634, 11.672, 23.726], [-9.64, 8.345, 23.707], [1.645, 5.592, 23.809], [0.803, 2.291, 23.76], [-4.876, 3.72, 23.648], [-1.585, 4.573, 23.787], [-7.368, 6.029, 23.632], [-3.928, 7.021, 23.619], [-6.324, 9.268, 23.788]]}, "structure_relaxed_in_r2scan": {"lattice_angstrom": [[4.247, 4.248, 0.0], [-12.742, 8.496, 0.0], [-3.748, 4.648, 44.83]], "species": ["Lu", "Lu", "Lu", "Lu", "Lu", "Lu", "Lu", "Lu", "Lu", "P", "P", "P", "P", "P", "Lu", "Lu", "Lu", "Lu", "Lu", "Lu", "Lu", "P", "P", "In", "In", "In", "In", "Lu", "In", "Lu", "As", "As", "As", "As", "As", "In", "In", "In", "In", "In", "P", "P", "P", "P", "P", "In", "In", "In", "In", "In", "As", "As", "As", "As", "As", "In", "In", "In", "In", "In", "P", "P", "P", "P", "P", "In", "In", "In", "In", "In", "As", "As", "As", "As", "As", "In", "In", "In", "In", "In", "P", "P", "P", "P", "P", "In", "In", "In", "In", "In", "As", "As", "As", "As", "As", "In", "In", "In", "In", "In", "P", "P", "P", "P", "P", "In", "In", "In", "In", "In", "Lu", "Lu", "As", "Lu", "Lu", "Lu", "Lu", "Lu", "Lu", "Lu", "Lu", "As", "As", "As", "As", "As", "Lu", "Lu", "Lu", "Lu", "Lu", "Lu", "Lu", "Lu", "Lu", "Lu", "Lu", "Lu", "Lu", "Lu", "Lu", "Lu", "Lu", "Lu", "Lu", "Lu", "Lu", "Lu", "Lu", "Lu", "Lu", "Lu", "Lu"], "cartesian_positions_angstrom": [[2.567, 5.306, -18.639], [-6.259, 5.606, -18.4], [1.764, 2.014, -18.38], [-5.343, 9.014, -18.351], [-3.894, 3.404, -18.177], [-2.914, 6.685, -18.076], [-7.841, 11.573, -18.036], [-8.571, 8.042, -17.978], [-0.51, 4.324, -17.965], [-0.094, 1.34, -16.502], [-5.888, 10.827, -16.394], [-6.364, 7.36, -16.41], [-9.236, 10.095, -16.278], [-2.482, 4.688, -16.186], [2.252, 3.869, -15.526], [-7.944, 5.43, -15.312], [-0.963, 6.748, -15.102], [-4.514, 5.966, -15.052], [-10.849, 8.698, -14.773], [-7.231, 9.226, -14.71], [-1.209, 2.983, -14.544], [-8.794, 7.298, -13.448], [1.235, 2.53, -13.448], [0.836, 5.315, -13.004], [-3.634, 7.613, -12.79], [-8.884, 11.772, -12.718], [-3.95, 4.324, -12.448], [-6.594, 6.41, -12.217], [-8.528, 9.121, -11.592], [0.026, 2.039, -11.198], [2.138, 4.283, -10.659], [-1.867, 4.14, -10.7], [-6.241, 4.159, -10.67], [-6.109, 8.502, -10.531], [-10.846, 8.555, -10.482], [-6.364, 10.66, -8.964], [-2.102, 6.246, -9.056], [-6.378, 6.343, -8.948], [2.172, 2.174, -8.873], [-2.21, 2.164, -8.941], [-8.495, 6.372, -7.501], [0.0, 6.372, -7.501], [-4.247, 6.372, -7.501], [-8.495, 10.62, -7.501], [0.0, 2.124, -7.501], [-8.495, 8.496, -6.048], [-4.247, 4.248, -6.048], [-4.247, 8.496, -6.048], [0.0, 0.0, -6.048], [0.0, 4.248, -6.048], [-10.618, 8.496, -4.501], [-6.371, 4.248, -4.501], [-6.371, 8.496, -4.501], [2.124, 4.248, -4.501], [-2.124, 4.248, -4.501], [-6.371, 10.62, -2.952], [-2.124, 6.372, -2.952], [-6.371, 6.372, -2.952], [2.124, 2.124, -2.952], [-2.124, 2.124, -2.952], [-8.495, 6.372, -1.5], [0.0, 6.372, -1.5], [-4.247, 6.372, -1.5], [-8.495, 10.62, -1.5], [0.0, 2.124, -1.5], [-8.495, 8.496, -0.047], [-4.247, 4.248, -0.047], [-4.247, 8.496, -0.047], [0.0, 0.0, -0.047], [0.0, 4.248, -0.047], [-10.618, 8.496, 1.5], [-6.371, 4.248, 1.5], [-6.371, 8.496, 1.5], [2.124, 4.248, 1.5], [-2.124, 4.248, 1.5], [-6.371, 10.62, 3.048], [-2.124, 6.372, 3.048], [-6.371, 6.372, 3.048], [2.124, 2.124, 3.048], [-2.124, 2.124, 3.048], [-8.495, 6.372, 4.501], [0.0, 6.372, 4.501], [-4.247, 6.372, 4.501], [-8.495, 10.62, 4.501], [0.0, 2.124, 4.501], [-8.495, 8.496, 5.954], [-4.247, 4.248, 5.954], [-4.247, 8.496, 5.954], [0.0, 0.0, 5.954], [0.0, 4.248, 5.954], [-10.618, 8.496, 7.501], [-6.371, 4.248, 7.501], [-6.371, 8.496, 7.501], [2.124, 4.248, 7.501], [-2.124, 4.248, 7.501], [-6.312, 10.623, 9.09], [-2.21, 6.416, 8.998], [-6.338, 6.366, 9.082], [2.192, 2.115, 9.11], [-2.194, 2.083, 9.015], [-0.076, 6.692, 10.388], [-0.042, 1.819, 10.455], [-4.219, 6.358, 10.609], [-8.437, 6.274, 10.622], [-8.39, 10.686, 10.692], [-0.547, 4.26, 10.902], [-7.994, 8.415, 12.132], [-3.241, 8.31, 12.182], [-3.171, 4.453, 12.315], [-11.659, 8.46, 12.371], [-5.55, 6.391, 12.951], [-5.545, 10.264, 12.991], [1.22, 4.353, 12.989], [-9.73, 10.794, 13.099], [-0.801, 6.371, 13.117], [-1.031, 2.173, 13.138], [-7.639, 8.394, 15.167], [-3.366, 8.454, 15.16], [-11.876, 8.402, 15.34], [-3.314, 4.361, 15.32], [1.017, 4.293, 15.619], [-5.377, 10.586, 15.812], [-5.488, 6.318, 15.813], [-9.784, 10.452, 15.929], [-1.197, 6.408, 15.897], [-1.162, 2.252, 15.971], [-9.69, 8.35, 18.065], [-7.307, 6.098, 18.06], [-3.842, 6.791, 18.144], [-6.248, 9.277, 18.194], [-1.439, 4.568, 18.199], [0.8, 2.126, 18.229], [-4.998, 3.742, 18.236], [-8.769, 11.642, 18.378], [1.736, 5.668, 18.481], [-10.042, 10.295, 21.046], [-6.692, 11.237, 21.006], [0.369, 4.173, 21.045], [-0.608, 0.906, 21.123], [-1.941, 6.53, 20.979], [-2.938, 3.328, 21.032], [-4.316, 8.907, 20.89], [-5.331, 5.681, 20.965], [-7.692, 8.002, 20.942], [-8.6, 11.684, 23.738], [-9.616, 8.339, 23.754], [1.643, 5.575, 23.796], [0.808, 2.293, 23.755], [-4.858, 3.74, 23.636], [-1.598, 4.576, 23.812], [-7.348, 6.023, 23.641], [-3.888, 7.045, 23.651], [-6.306, 9.251, 23.812]]}}, {"contact_face": "(0001)", "contact_strains_percent": [2.5, -1.4], "area_angstrom2": 54.1, "formula": "As16In27Lu33P18", "electron_barrier_eV": -0.24, "hole_barrier_eV": 0.99, "interface_energy_J_per_m2": -2.75, "k_mesh": [6, 4, 1], "largest_force_eV_per_angstrom": 0.097, "relaxation_settled": true, "thickest_mixed_layer_angstrom": 3.2, "contact_atoms": 33, "contact_atoms_over_3.6_angstrom_from_the_semiconductors": 15, "structure_from_the_learned_potential": {"lattice_angstrom": [[4.247, 4.248, 0.0], [-8.495, 4.248, 0.0], [2.813, -2.58, 45.675]], "species": ["Lu", "Lu", "Lu", "Lu", "Lu", "P", "P", "P", "P", "Lu", "Lu", "Lu", "P", "In", "In", "In", "As", "As", "As", "In", "In", "In", "P", "P", "P", "In", "In", "In", "As", "As", "As", "In", "In", "In", "P", "P", "P", "In", "In", "In", "As", "As", "As", "In", "In", "In", "P", "P", "P", "In", "In", "In", "As", "As", "As", "In", "In", "In", "P", "P", "P", "In", "In", "In", "Lu", "As", "Lu", "Lu", "Lu", "Lu", "As", "As", "As", "P", "Lu", "Lu", "Lu", "Lu", "Lu", "Lu", "Lu", "Lu", "Lu", "Lu", "Lu", "Lu", "Lu", "Lu", "Lu", "Lu", "Lu", "Lu", "Lu", "Lu"], "cartesian_positions_angstrom": [[-1.393, 3.848, -17.194], [2.163, 4.656, -17.019], [0.96, 1.419, -16.706], [-4.024, 6.327, -16.538], [-4.466, 2.615, -16.014], [0.498, 3.701, -15.285], [-5.67, 4.794, -15.102], [-2.312, 5.051, -15.032], [3.867, 4.206, -14.748], [-1.545, 2.427, -14.138], [2.192, 2.647, -13.514], [-2.417, 7.238, -13.384], [-4.048, 2.458, -13.242], [-4.116, 4.874, -12.182], [-0.107, 4.473, -12.0], [-0.05, 1.02, -11.839], [-6.381, 4.208, -10.653], [2.138, 4.16, -10.6], [-2.19, 4.29, -10.426], [-2.126, 6.397, -8.91], [-6.352, 6.304, -8.952], [-2.136, 2.088, -8.953], [-4.247, 2.124, -7.501], [-4.247, 6.372, -7.501], [0.0, 2.124, -7.501], [-4.247, 4.248, -6.048], [0.0, 0.0, -6.048], [0.0, 4.248, -6.048], [-6.371, 4.248, -4.501], [2.124, 4.248, -4.501], [-2.124, 4.248, -4.501], [-2.124, 6.372, -2.952], [-6.371, 6.372, -2.952], [-2.124, 2.124, -2.952], [-4.247, 2.124, -1.5], [-4.247, 6.372, -1.5], [0.0, 2.124, -1.5], [-4.247, 4.248, -0.047], [0.0, 0.0, -0.047], [0.0, 4.248, -0.047], [-6.371, 4.248, 1.5], [2.124, 4.248, 1.5], [-2.124, 4.248, 1.5], [-2.124, 6.372, 3.048], [-6.371, 6.372, 3.048], [-2.124, 2.124, 3.048], [-4.247, 2.124, 4.501], [-4.247, 6.372, 4.501], [0.0, 2.124, 4.501], [-4.247, 4.248, 5.954], [0.0, 0.0, 5.954], [0.0, 4.248, 5.954], [-6.371, 4.248, 7.501], [2.124, 4.248, 7.501], [-2.124, 4.248, 7.501], [-2.067, 6.395, 8.985], [-6.436, 6.347, 9.079], [-2.11, 2.129, 9.041], [-4.182, 6.359, 10.379], [-4.251, 2.148, 10.6], [-0.104, 1.952, 10.649], [0.685, 4.146, 11.816], [-3.637, 4.428, 11.921], [-4.476, 8.095, 12.21], [-1.585, 2.298, 13.117], [-6.095, 4.745, 13.124], [-1.208, 6.189, 13.166], [1.695, 3.283, 14.451], [-4.038, 4.631, 15.072], [-7.612, 3.942, 15.23], [-3.214, 1.858, 15.558], [-0.358, 2.034, 15.756], [-1.785, 6.034, 15.898], [-5.258, 6.682, 16.338], [-1.175, 3.893, 17.659], [2.433, 4.676, 17.763], [-7.023, 5.668, 18.075], [-4.493, 3.018, 18.049], [-3.483, 6.404, 18.255], [-0.511, 1.936, 20.648], [-5.545, 7.086, 20.772], [-2.916, 4.417, 20.707], [0.387, 5.248, 20.548], [-6.321, 3.716, 20.79], [2.319, 4.745, 23.402], [-7.043, 5.594, 23.428], [-4.38, 2.94, 23.377], [-1.013, 3.885, 23.388], [-3.62, 6.374, 23.378], [-0.551, 1.97, 26.04], [-5.484, 7.145, 26.092], [-2.966, 4.447, 26.066], [0.407, 5.242, 26.254], [-6.292, 3.61, 25.936]]}, "structure_relaxed_in_r2scan": {"lattice_angstrom": [[4.247, 4.248, 0.0], [-8.495, 4.248, 0.0], [2.654, -2.718, 45.839]], "species": ["Lu", "Lu", "Lu", "Lu", "Lu", "P", "P", "P", "P", "Lu", "Lu", "Lu", "P", "In", "In", "In", "As", "As", "As", "In", "In", "In", "P", "P", "P", "In", "In", "In", "As", "As", "As", "In", "In", "In", "P", "P", "P", "In", "In", "In", "As", "As", "As", "In", "In", "In", "P", "P", "P", "In", "In", "In", "As", "As", "As", "In", "In", "In", "P", "P", "P", "In", "In", "In", "Lu", "As", "Lu", "Lu", "Lu", "Lu", "As", "As", "As", "P", "Lu", "Lu", "Lu", "Lu", "Lu", "Lu", "Lu", "Lu", "Lu", "Lu", "Lu", "Lu", "Lu", "Lu", "Lu", "Lu", "Lu", "Lu", "Lu", "Lu"], "cartesian_positions_angstrom": [[-1.402, 3.876, -17.228], [2.147, 4.598, -17.029], [0.966, 1.357, -16.715], [-4.021, 6.289, -16.621], [-4.466, 2.627, -16.043], [0.465, 3.629, -15.348], [-5.659, 4.821, -15.068], [-2.362, 4.988, -15.045], [3.824, 4.153, -14.879], [-1.533, 2.411, -14.087], [2.164, 2.671, -13.518], [-2.463, 7.237, -13.448], [-4.082, 2.476, -13.26], [-4.165, 4.902, -12.159], [-0.13, 4.456, -12.084], [-0.018, 0.966, -11.813], [-6.362, 4.208, -10.596], [2.106, 4.218, -10.589], [-2.186, 4.293, -10.444], [-2.12, 6.383, -8.927], [-6.352, 6.346, -8.972], [-2.143, 2.125, -8.968], [-4.247, 2.124, -7.501], [-4.247, 6.372, -7.501], [0.0, 2.124, -7.501], [-4.247, 4.248, -6.048], [0.0, 0.0, -6.048], [0.0, 4.248, -6.048], [-6.371, 4.248, -4.501], [2.124, 4.248, -4.501], [-2.124, 4.248, -4.501], [-2.124, 6.372, -2.952], [-6.371, 6.372, -2.952], [-2.124, 2.124, -2.952], [-4.247, 2.124, -1.5], [-4.247, 6.372, -1.5], [0.0, 2.124, -1.5], [-4.247, 4.248, -0.047], [0.0, 0.0, -0.047], [0.0, 4.248, -0.047], [-6.371, 4.248, 1.5], [2.124, 4.248, 1.5], [-2.124, 4.248, 1.5], [-2.124, 6.372, 3.048], [-6.371, 6.372, 3.048], [-2.124, 2.124, 3.048], [-4.247, 2.124, 4.501], [-4.247, 6.372, 4.501], [0.0, 2.124, 4.501], [-4.247, 4.248, 5.954], [0.0, 0.0, 5.954], [0.0, 4.248, 5.954], [-6.371, 4.248, 7.501], [2.124, 4.248, 7.501], [-2.124, 4.248, 7.501], [-2.058, 6.403, 9.005], [-6.43, 6.335, 9.092], [-2.095, 2.128, 9.061], [-4.188, 6.333, 10.374], [-4.235, 2.157, 10.578], [-0.074, 1.927, 10.62], [0.528, 4.15, 11.812], [-3.596, 4.436, 11.978], [-4.511, 8.088, 12.184], [-1.606, 2.249, 13.244], [-6.096, 4.82, 13.09], [-1.189, 6.246, 13.176], [1.728, 3.165, 14.355], [-4.108, 4.66, 15.094], [-7.664, 3.902, 15.096], [-3.158, 1.948, 15.604], [-0.247, 2.042, 15.82], [-1.803, 6.039, 15.864], [-5.265, 6.757, 16.332], [-1.225, 3.896, 17.575], [2.446, 4.689, 17.714], [-6.986, 5.633, 18.004], [-4.465, 2.976, 18.056], [-3.477, 6.385, 18.175], [-0.505, 1.914, 20.724], [-5.551, 7.059, 20.79], [-2.927, 4.432, 20.727], [0.397, 5.242, 20.604], [-6.347, 3.699, 20.818], [2.356, 4.758, 23.432], [-6.987, 5.607, 23.48], [-4.361, 2.964, 23.384], [-0.987, 3.919, 23.409], [-3.597, 6.41, 23.426], [-0.523, 1.998, 26.02], [-5.523, 7.121, 26.182], [-2.988, 4.432, 26.087], [0.406, 5.249, 26.321], [-6.318, 3.576, 26.018]]}}], "notes_on_the_results": {"notes": ["in cells 1 and 2 the two interfaces together are rich in the semiconductor's anions, as the search could choose among a face's endings and add atoms; a real contact with fewer to draw on could have another barrier", "at electron barriers under 0.10 eV the Fermi level is inside r²SCAN's own conduction band, whose electrons may hold the barrier up", "in all of its cells the two crystals have mixed, so the interface isn't abrupt: the barrier there is that of the mixed layer found, and not of the contact's own crystal and face, and the interface energy includes the heat of that reaction, as far as this thin cell and short search let it go", "the search could add or remove atoms at the chemical potentials given, as if from a reservoir, and the interface energy includes what that gained; had the two crystals been their only source, with pure elements left over or the alloy's proportions shifted, the same cells would give −2.39 J/m², or less if those elements reacted in turn", "along (001) this ordered alloy is a stack of pure planes, and the search tried only three of each face's four endings, so which parent compound's layer meets the contact, and a surplus of up to a plane, may come from that limit or from only a slight preference"]}, "run_times": ["structure search with the learned potential PET-MAD, 2 runs (94 to 153 atoms): 402 to 632 s each on 16 vCPUs (AMD EPYC).", "r²SCAN relaxation in our DFT code, 2 runs (94 to 153 atoms): 347 to 2,187 s each on 16 vCPUs (AMD EPYC, Intel Xeon).", "r²SCAN single point in our DFT code (153 atoms): 506 s on 60 vCPUs (AMD EPYC).", "r²SCAN single point in our DFT code (94 atoms): 834 s on 16 vCPUs (AMD EPYC)."]}